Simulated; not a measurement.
{"material": "Al0.67Sc0.33N with Zn on 12.5% of the cation sites and compensating vacancies on 4.17% of the N sites, stress-free", "wanted": "its permittivity, stiffness and piezoelectric constants", "series": ["Wurtzites with 6 Zn on cation sites and 2 anion vacancies, in a cell of 48 formula units, stress-free: the host changes", "Al0.67Sc0.33N with 6 X on cation sites and 2 anion vacancies, in a cell of 48 formula units, stress-free: the element X changes", "Al0.67Sc0.33N with 3n Zn on cation sites and n anion vacancies, in a cell of 48 formula units, stress-free: the number n changes"], "method": "Plane-wave PAW DFT in our DFT code, at 0 K, in a neutral periodic cell of 48 formula units, Al26Sc16Zn6N46, with a smooth cutoff centred at 570 eV (510 in HSE06). Structures were searched with the learned potential PET-MAD, and relaxed on the forces of r²SCAN+rVV10. The cations are in one fixed quasi-random arrangement. Vacancies and guest anions are on the lowest sites that a search of the stress-free phase found. The cell's a and c are relaxed, and it keeps its hexagonal shape. Values in r²SCAN, PBEsol, LDA and HSE06 are each relaxed again in that functional, on its own lattice. Gaps are between the last filled and the first empty level on four k-points that include Γ, after a search for lower electronic states. Optical permittivities and Born charges are by perturbation theory, on k-points that our DFT code refines. The ions' harmonic response, the stiffness and the Berry phases are by finite differences on the k-point (¼, ¼, ¼), and in HSE06 on those four points.", "definitions": "Permittivities are relative and at fixed strain, stiffnesses are at fixed field, and piezoelectric constants are the proper ones. All are those of one domain, with no part from moving walls, hopping defects or a change of phase. Axis 3 is c, from a cation to the anion that it bonds along c, and the tensors are averaged about it. d33f = e33/C33 and e31f = e31 − e33·C13/C33 are a clamped film's, kt² = e33²/(e33² + ε₀·ε33·C33), and the sound speed is the longitudinal one at open circuit. The effective polar frequency is that at which one vibration with all the Born charges' strength would give the ions' part of the permittivity. The shifts are means along axis 3, for a field or a strain along it, and linearity is tested only there. Coordinations are Hoppe's effective ones.", "known_errors": ["Mean errors of r²SCAN+rVV10 against measurements at room temperature, with marks that were set beforehand: undoped wurtzites' stiffness, 5% on 15 values (mark 10%); undoped wurtzites' piezoelectric constants, 17% on 6 values (mark 20%); undoped wurtzites' static permittivity, 8% on 5 values (mark 15%); AlScN's stiffness, 5% on 14 values (mark 10%) and 8% on 6 changes with doping (mark 50%); AlScN's piezoelectric constants e, 10% on 11 values (mark 20%) and 22% on 2 changes with doping (mark 50%); AlScN's piezoelectric constants d, 13% on 7 values (mark 30%); d33 in wurtzite alloys other than AlScN, 57% on 4 values (mark 30%), which misses; their gain in d33, 37% on 6 changes with doping (mark 50%); AlN alloys' coupling, 36% on 7 values (mark 30%) and 65% on 2 changes with doping (mark 50%), which misses; AlN alloys' sound speed, 6% on 5 values (mark 7%) and 20% on 3 changes with doping (mark 50%); AlN alloys' static permittivity, 19% on 8 values (mark 20%); wurtzites' optical permittivity, 12% on 11 values (mark 10%) and 37% on 5 changes with doping (mark 50%), which misses.", "For AlN and its alloys alone, the sizes were off by these amounts: static permittivity −35 to +15% (9 values); constants e −13 to +24% (14 values); constants d −22 to +28% (9 values); coupling −4 to +94% (7 values); stiffness −16 to +14% (19 values); optical permittivity −6 to −3% (3 values).", "Most alloys' measured values are films' or resonators', and laboratories differ by up to about half, so that error may not all be the method's. Strained films, GaN's piezoelectric constants and hosts other than AlN, GaN and ZnO weren't checked against measurements.", "Against denser k-meshes, in three alloys, the semilocal permittivities, stiffnesses and e33 moved by 0.2% at most, and the shears' e by under 2%.", "In 8 polar cells VASP, along our DFT code's patterns of shifts, differed on average by 12.6% in the ions' part of ε33, 1.2% in e33 and 0.3% in C33.", "In 12 nitride alloys, the standard deviation between two or three quasi-random arrangements was 0 to 8% in e33, 1 to 12% in d33f and 0 to 5% in ε33."], "phases": {"wurtzite": {"static_permittivity_33": {"r²SCAN+rVV10": 14.68, "r²SCAN": 14.6, "PBEsol": 15.87, "LDA": 15.74, "HSE06": 14.26}, "static_permittivity_11": {"r²SCAN+rVV10": 10.06, "r²SCAN": 10.07, "PBEsol": 10.68, "LDA": 10.5, "HSE06": 9.76}, "optical_permittivity_33": {"r²SCAN+rVV10": 5.63, "r²SCAN": 5.57, "PBEsol": 6.23, "LDA": 6.19, "HSE06": 5.19}, "optical_permittivity_11": {"r²SCAN+rVV10": 5.27, "r²SCAN": 5.23, "PBEsol": 5.75, "LDA": 5.72, "HSE06": 4.91}, "e33_C_per_m2": {"r²SCAN+rVV10": 2.5, "r²SCAN": 2.45, "PBEsol": 2.64, "LDA": 2.74, "HSE06": 2.49}, "e31_C_per_m2": {"r²SCAN+rVV10": -0.6, "r²SCAN": -0.56, "PBEsol": -0.61, "LDA": -0.66, "HSE06": -0.57}, "e15_C_per_m2": {"r²SCAN+rVV10": -0.24, "r²SCAN": -0.23, "PBEsol": -0.24, "LDA": -0.26, "HSE06": -0.24}, "d33_pm_per_V": {"r²SCAN+rVV10": 25.9, "r²SCAN": 24.4, "PBEsol": 32.9, "LDA": 34.2, "HSE06": 25.7}, "d31_pm_per_V": {"r²SCAN+rVV10": -9.1, "r²SCAN": -8.6, "PBEsol": -11.5, "LDA": -12.0, "HSE06": -9.0}, "d15_pm_per_V": {"r²SCAN+rVV10": -2.7, "r²SCAN": -2.5, "PBEsol": -2.8, "LDA": -2.8, "HSE06": -2.5}, "d33f_pm_per_V": {"r²SCAN+rVV10": 13.84, "r²SCAN": 13.42, "PBEsol": 16.31, "LDA": 16.4, "HSE06": 13.86}, "e31f_C_per_m2": {"r²SCAN+rVV10": -2.24, "r²SCAN": -2.13, "PBEsol": -2.51, "LDA": -2.7, "HSE06": -2.21}, "thickness_coupling_kt2_percent": {"r²SCAN+rVV10": 21.1, "r²SCAN": 20.2, "PBEsol": 23.4, "LDA": 24.4, "HSE06": 21.4}, "C33_GPa": {"r²SCAN+rVV10": 181, "r²SCAN": 182, "PBEsol": 162, "LDA": 167, "HSE06": 179}, "C11_GPa": {"r²SCAN+rVV10": 264, "r²SCAN": 263, "PBEsol": 251, "LDA": 264, "HSE06": 266}, "C12_GPa": {"r²SCAN+rVV10": 138, "r²SCAN": 134, "PBEsol": 135, "LDA": 146, "HSE06": 135}, "C13_GPa": {"r²SCAN+rVV10": 119, "r²SCAN": 117, "PBEsol": 116, "LDA": 124, "HSE06": 118}, "C44_GPa": {"r²SCAN+rVV10": 91, "r²SCAN": 91, "PBEsol": 86, "LDA": 90, "HSE06": 94}, "sound_speed_along_c_km_per_s": {"r²SCAN+rVV10": 7.96, "r²SCAN": 7.97, "PBEsol": 7.63, "LDA": 7.71, "HSE06": 7.96}, "gap_eV": {"r²SCAN+rVV10": 1.29, "r²SCAN": 1.39, "PBEsol": 1.1, "LDA": 1.08, "HSE06": 2.16}, "lattice_constants_A": {"r²SCAN+rVV10": [3.311, 4.945], "r²SCAN": [3.314, 4.966], "PBEsol": [3.316, 4.924], "LDA": [3.291, 4.867], "HSE06": [3.315, 4.95]}, "what_explains_them_in_r²SCAN+rVV10": {"c_over_a": 1.494, "mean_u": 0.4097, "least_and_most_buckling_of_a_column_A": [-0.01, 0.65], "volume_per_cation_site_A3": 23.47, "density_g_per_cm3": 3.622, "by_element": {"Al": {"coordination": 3.9, "bond_A": 1.898, "bader_charge_e": 2.49, "born_charge_11_33_e": [2.62, 2.73], "shift_against_N_pm_per_MV_per_cm": 0.29, "shift_against_N_pm_per_percent_of_strain": 1.15}, "Sc": {"coordination": 4.0, "bond_A": 2.092, "bader_charge_e": 1.88, "born_charge_11_33_e": [3.0, 3.33], "shift_against_N_pm_per_MV_per_cm": 0.58, "shift_against_N_pm_per_percent_of_strain": 2.1}, "Zn": {"coordination": 3.1, "bond_A": 1.974, "bader_charge_e": 1.0, "born_charge_11_33_e": [1.77, 1.66], "shift_against_N_pm_per_MV_per_cm": 0.42, "shift_against_N_pm_per_percent_of_strain": 0.97}, "N": {"coordination": 3.8, "bond_A": 1.952, "bader_charge_e": -2.19, "born_charge_11_33_e": [-2.75, -2.92]}}, "largest_shear_stress_that_the_held_shape_leaves_GPa": 0.4, "vacancies'_and_guest_anions'_sites": [{"what": "anion vacancy", "bonded_sites": ["Al", "Sc", "Zn", "Zn"], "nearest_dopant_A": 1.9, "nearest_vacancy_A": 3.3}, {"what": "anion vacancy", "bonded_sites": ["Al", "Al", "Zn", "Zn"], "nearest_dopant_A": 2.0, "nearest_vacancy_A": 3.3}], "effective_polar_frequency_11_33_per_cm": [569, 440], "ions'_part_of_the_permittivity_33": {"linear": 9.04, "between fields of ±1 MV/cm": 9.05}, "with_the_ions_clamped": {"e33_C_per_m2": -0.39, "C33_GPa": 339}, "ions'_part_of_e33_C_per_m2": {"linear": 2.9, "between strains of ±0.5%": 2.89}}}}, "changes": {"from": "AlN with Sc on 33.3% of the cation sites, stress-free", "the wurtzite phase's static permittivity along c": {"r²SCAN+rVV10": 1.75, "r²SCAN": 1.71, "PBEsol": 1.96, "LDA": 1.98, "HSE06": 1.48, "methods_agree_on_the_sign": "yes"}, "the wurtzite phase's e33, in C/m²": {"r²SCAN+rVV10": -0.02, "r²SCAN": 0.04, "PBEsol": -0.05, "LDA": -0.11, "HSE06": -0.04, "methods_agree_on_the_sign": "no"}, "the wurtzite phase's d33 with its plane clamped, in pm/V": {"r²SCAN+rVV10": 1.78, "r²SCAN": 2.1, "PBEsol": 1.79, "LDA": 1.11, "HSE06": 1.69, "methods_agree_on_the_sign": "yes"}, "the wurtzite phase's thickness coupling kt², in %": {"r²SCAN+rVV10": 0.1, "r²SCAN": 0.9, "PBEsol": -0.6, "LDA": -2.0, "HSE06": 0.0, "methods_agree_on_the_sign": "no"}, "the wurtzite phase's C33, in GPa": {"r²SCAN+rVV10": -28, "r²SCAN": -31, "PBEsol": -23, "LDA": -20, "HSE06": -29, "methods_agree_on_the_sign": "yes"}}, "r²SCAN+rVV10_structure_of_the_wurtzite_phase": {"cell_A": [[9.932, 0.0, 0.0], [0.0, 11.469, 0.0], [0.0, 0.0, 9.89]], "fractional_positions": {"Al": "0.0014 0.0048 0.0078; 0.1646 0.2400 0.0127; 0.9939 0.1552 0.2575; 0.9925 0.0049 0.5023; 0.9597 0.1465 0.7691; 0.1589 0.9248 0.2560; 0.9874 0.4964 0.4443; 0.9938 0.6889 0.7204; 0.1643 0.9263 0.7535; 0.3371 0.1643 0.2686; 0.5065 0.4059 0.2707; 0.5147 0.2466 0.5045; 0.3523 0.5016 0.0303; 0.5028 0.7508 0.0018; 0.5110 0.9188 0.2589; 0.5170 0.7498 0.5040; 0.5073 0.9131 0.7475; 0.8326 0.2402 0.0088; 0.6667 0.1578 0.2608; 0.6745 0.9981 0.5038; 0.8320 0.2474 0.5049; 0.6703 0.1605 0.7506; 0.8354 0.9212 0.2577; 0.6789 0.5013 0.5045; 0.6713 0.6709 0.7556; 0.8339 0.9224 0.7480", "Sc": "0.1663 0.4072 0.2381; 0.9921 0.5003 0.0123; 0.1625 0.7516 0.9884; 0.1545 0.7519 0.4951; 0.3327 0.0029 0.0002; 0.4981 0.2536 0.9964; 0.3374 0.9907 0.4846; 0.3350 0.1653 0.7199; 0.5085 0.4213 0.7367; 0.3402 0.6774 0.2473; 0.3290 0.4965 0.4837; 0.3388 0.6745 0.7412; 0.6699 0.9982 0.9967; 0.8175 0.4034 0.2379; 0.8372 0.7547 0.9718; 0.6734 0.6680 0.2406", "Zn": "0.1547 0.2469 0.4684; 0.2112 0.4417 0.8164; 0.9936 0.6842 0.2339; 0.8025 0.3993 0.7743; 0.6595 0.5008 0.0036; 0.8244 0.7515 0.5075", "N": "0.9984 0.0004 0.1972; 0.1660 0.2236 0.2049; 0.9850 0.1620 0.4479; 0.1480 0.4141 0.4451; 0.0017 0.0052 0.6948; 0.0019 0.1695 0.9477; 0.1775 0.4085 0.9974; 0.9893 0.5111 0.2296; 0.1641 0.7662 0.2075; 0.9923 0.6388 0.5314; 0.1471 0.9279 0.4451; 0.1617 0.7689 0.7109; 0.0053 0.6503 0.9087; 0.1556 0.9296 0.9447; 0.3382 0.0012 0.2261; 0.4995 0.2432 0.2153; 0.3415 0.1755 0.4693; 0.5177 0.4075 0.4655; 0.3379 0.9889 0.7017; 0.5164 0.2398 0.6985; 0.3158 0.1754 0.9315; 0.4869 0.4223 0.9441; 0.3498 0.4919 0.2234; 0.5053 0.7685 0.1908; 0.3447 0.6806 0.4633; 0.5229 0.9093 0.4494; 0.3238 0.4990 0.6907; 0.5186 0.7555 0.6948; 0.3424 0.6588 0.9689; 0.4973 0.9061 0.9376; 0.6679 0.0007 0.2075; 0.8312 0.2237 0.1968; 0.6701 0.1620 0.4526; 0.8295 0.4070 0.4529; 0.6694 0.0001 0.7001; 0.8315 0.2389 0.6963; 0.6765 0.1705 0.9399; 0.8321 0.3996 0.9733; 0.6480 0.4907 0.2072; 0.8368 0.7713 0.1852; 0.6628 0.6586 0.4492; 0.8359 0.9252 0.4500; 0.6822 0.5149 0.6953; 0.8267 0.7633 0.7241; 0.6568 0.6704 0.9481; 0.8505 0.9354 0.9357"}}, "run_times": ["one phase's search with PET-MAD, and its r²SCAN+rVV10 relaxations in our DFT code, 2 runs (94 atoms): 1,418 to 3,643 s each on 8 vCPUs (Intel Xeon).", "r²SCAN+rVV10 relaxations and responses to fields and strains, for 1 phase, in our DFT code (94 atoms): 776 s on 16 vCPUs (AMD EPYC).", "the phases relaxed again in r²SCAN, in our DFT code, with steps from PET-MAD (94 atoms): 107 s on 8 vCPUs (Intel Xeon).", "r²SCAN relaxations and responses to fields and strains, for 1 phase, in our DFT code (94 atoms): 575 s on 16 vCPUs (AMD EPYC).", "the phases relaxed again in PBEsol, in our DFT code, with steps from PET-MAD (94 atoms): 41 s on 8 vCPUs (Intel Xeon).", "PBEsol relaxations and responses to fields and strains, for 1 phase, in our DFT code (94 atoms): 2,733 s on 16 vCPUs (Intel Xeon).", "the phases relaxed again in LDA, in our DFT code, with steps from PET-MAD (94 atoms): 42 s on 8 vCPUs (Intel Xeon).", "LDA relaxations and responses to fields and strains, for 1 phase, in our DFT code (94 atoms): 292 s on 16 vCPUs (AMD EPYC).", "HSE06 relaxations and responses to fields and strains, for 1 phase, in our DFT code (94 atoms): 7,364 s on 16 vCPUs (Intel Xeon 6975P-C)."]}